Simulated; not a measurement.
{"formula": "La2Rh2Ga3", "space_group": "C2/m", "property": "relaxed structure and formation energy", "method": {"name": "r²SCAN", "program": "dft", "known_error": "On alloys and other crystals with few anions or none in our tests, it missed measured formation enthalpies by 0.05 eV per atom and volumes by 1.5% on average. Its competing phases and elements may have used any of our builds. Put on one zero, their energies agreed within 0.13 meV per atom in nine of ten, but about one magnetic run in fifty ended in another state."}, "notes": ["A learned potential took the relaxation's first steps, and DFT finished it. No distortion of lower symmetry was looked for, except any that an order of spins or orbitals brings, so the crystal may be unstable against one.", "The hull is built from a list of measured and predicted phases of these elements, in the same method. Most of those were relaxed by a learned potential and then loosely by DFT, which in a few left the potential's cell as it was.", "In our tests the cohesive energies of 22 transition metals missed by 0.4 eV per atom on average, and a compound carries its elements' errors in proportion.", "The states at the Fermi level are averaged over about 0.1 eV.", "A label such as Ga1 counts that element's sites, in the structure's order.", "The formation energy is relative to double hcp La, fcc Rh and α-Ga.", "Our list of phases has no other structure of this formula, so none was compared."], "structure": {"cell": {"a": 10.422, "b": 4.182, "c": 7.344, "beta": 116.17}, "sites": [["La", "4i", 0.3586, 0, 0.234], ["Rh", "4i", 0.374, 0, 0.7901], ["Ga", "2a", 0, 0, 0], ["Ga", "4i", 0.1459, 0, 0.4402]], "relaxed_in": "r²SCAN", "before_relaxation": {"source": "a calculated one from the Alexandria database", "space_group": "C2/m", "cell": {"a": 10.37, "b": 4.223, "c": 7.334, "beta": 115.24}, "sites": [["La", "4i", 0.3569, 0, 0.2325], ["Rh", "4i", 0.3722, 0, 0.7905], ["Ga", "2a", 0, 0, 0], ["Ga", "4i", 0.1404, 0, 0.4406]]}}, "values": {"formation_energy_eV_per_atom": -0.814, "energy_above_hull_meV_per_atom": 61, "cohesive_energy_eV_per_atom": 4.71, "band_gap_eV": 0.0, "states_at_fermi_level_per_eV_per_atom": 0.61, "unenhanced_sommerfeld_coefficient_mJ_per_K2_per_mol_of_atoms": 1.43, "density_g_per_cm3": 8.01, "volume_Å3_per_atom": 20.52, "magnetic_order": "none", "dimensions_of_bonding": 3, "is_polar": false, "nearest_neighbours_Å": {"Rh–Ga": 2.59, "La–Rh": 2.87}, "neighbours": {"La": "4 Rh (1 at 2.87, 2 at 3.15 and 1 at 3.33 Å), 8 Ga at 3.19 to 3.43 Å and 3 La (1 at 3.71 and 2 at 3.80 Å)", "Rh": "5 Ga (2 at 2.59, 1 at 2.62 and 2 at 2.64 Å), 4 La (1 at 2.87, 2 at 3.15 and 1 at 3.33 Å) and 1 Rh at 3.04 Å", "Ga1": "4 Rh at 2.59 Å, 2 Ga at 2.90 Å and 6 La (2 at 3.35 and 4 at 3.43 Å) [distorted icosahedron]", "Ga2": "3 Rh (1 at 2.62 and 2 at 2.64 Å), 3 Ga (2 at 2.86 and 1 at 2.90 Å) and 5 La (3 at 3.19 and 2 at 3.41 Å)"}, "lowest_mixture_of_other_formulas": [{"formula": "LaRhGa", "space_group": "Pnma", "share_of_atoms": 0.429, "formation_energy_eV_per_atom": -0.883, "structure_is_by_analogy": true}, {"formula": "LaRh2Ga2", "space_group": "I4/mmm", "share_of_atoms": 0.357, "formation_energy_eV_per_atom": -0.9, "structure_is_from": "OQMD"}, {"formula": "LaGa2", "space_group": "P6/mmm", "share_of_atoms": 0.214, "formation_energy_eV_per_atom": -0.819, "structure_is_from": "the Materials Project"}], "energy_above_that_mixture_meV_per_atom": 61}, "notes_on_the_results": {"notes": ["No lower state came from starting with parallel or opposed spins."]}, "run_times": {"relaxation_and_ground_state": ["The learned potential PET-MAD, first guess at the structure, which DFT may not use (7 atoms): 11 s on 4 vCPUs (AMD EPYC).", "r²SCAN single point, 8 runs (7 atoms): from 11 s (240 k-points, light settings) to 39 s (240 k-points, spin-polarised, light settings) on 4 vCPUs (AMD EPYC), summing to 2.7 min.", "r²SCAN single point, 5 runs: from 9 s (14 atoms, 120 k-points, spin-polarised, light settings) to 17 s (14 atoms, 144 k-points, spin-polarised, light settings) on 16 vCPUs (AMD EPYC), summing to 63 s.", "r²SCAN relaxation (7 atoms, 288 k-points, 5 steps): 13 s on 16 vCPUs (AMD EPYC).", "r²SCAN single point with band energies (7 atoms, 360 k-points, bands at 424 k-points): 14 s on 16 vCPUs (AMD EPYC).", "Together these used 36 vCPU-minutes."]}}